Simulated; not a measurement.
{"formula": "BaY2ZnO5", "space_group": "Pnma", "property": "the electronic and static permittivities, Born charges and optical vibrations at Γ", "method": {"name": "the dielectric response, starting from the crystal as relaxed in PBEsol", "program": "our DFT code", "run_in": "PBEsol", "as_run": ["Our DFT code calculated the response to a field and the vibrations at Γ by perturbation theory in PBEsol, for the relaxed crystal. The k-mesh may be coarse for the vibrations. It wasn't refined further, since a small error in their forces would change the static permittivity by under 4%."], "by_quantity": ["birefringence: PBEsol, of the electrons alone, at long wavelengths; in size", "refractive index: PBEsol, of the electrons alone, at long wavelengths"], "in_general": "Perturbation theory gives the electronic permittivity and, except in most magnets, the Born charges. Where it can't take the ground state's functional, another stands in. Harmonic vibrations give the ions' part. Against measurements, r²SCAN's electronic permittivity was typically 5% off (HSE06's 2%), at worst 31% high or 66% low, and the top frequency 3%. Across 120 crystals, r²SCAN's static permittivity was typically 4% off below 20, and 21% above. Our DFT code gives the electrons' response and force constants. A repeat uses VASP. Our own scripts take slopes where runs give only forces or Berry phases, impose symmetry and sum rules, find the modes, and apply Gonze and Lee's formulas."}, "caution": "Some of these results are doubtful; see the notes after them.", "values": {"electronic_permittivity": 4.62, "static_permittivity": 21.0, "refractive_index": 2.148, "birefringence": 0.024, "lowest_optical_vibration_at_Γ_in_cm⁻¹": 58, "highest_vibration_at_Γ_without_the_longitudinal_shift_in_cm⁻¹": 596, "highest_vibration_at_Γ_with_the_longitudinal_shift_in_cm⁻¹": 597}, "structure": {"cell": {"a": 12.245, "b": 5.67, "c": 7.028}, "sites": [["Ba", "4c", 0.1003, 0.25, 0.0771], ["Y", "4c", 0.2078, 0.25, 0.6198], ["Y", "4c", 0.4254, 0.25, 0.9001], ["Zn", "4c", 0.3496, 0.25, 0.3088], ["O", "4c", 0.4, 0.25, 0.5745], ["O", "8d", 0.0653, 0.5023, 0.6659], ["O", "8d", 0.2244, 0.4989, 0.3583]], "relaxed_in": "PBEsol", "starting_structure": "a measured one from the Crystallography Open Database"}, "notes_on_the_results": {"notes": ["Our DFT code calculated the response to a field and the vibrations at Γ by perturbation theory in PBEsol, for the relaxed crystal. The k-mesh may be coarse for the vibrations. It wasn't refined further, since a small error in their forces would change the static permittivity by under 4%.", "Electronic permittivity ε∞, with the ions held: 4.67 along a, 4.61 along b and 4.56 along c, with a mean of 4.62. Well below the gap and above the vibrations, the mean gives a refractive index of 2.148, and the birefringence is 0.024.", "Born charges in e, as means over directions, with their range over an element's sites: Ba +2.81, Y +3.70 to +3.81, Zn +2.06, O −2.51 to −2.44.", "Static permittivity, with the ions free and the cell held: 19.9 along a, 23.1 along b and 20.1 along c, with a mean of 21.0. Of the 16.4 that the ions add to the mean, 2.13 comes from the vibration at 304 cm⁻¹ (kinetic energy 58% O and 41% Y), 1.79 from that at 92 cm⁻¹ (51% O and 38% Ba) and 1.65 from that at 212 cm⁻¹ (91% O). The lowest vibration that adds 0.1 or more is at 73 cm⁻¹ (85% Ba and 12% Y), and adds 0.20. The polar vibrations' mean frequency, weighted by what each adds and taken over inverse squares, is 147 cm⁻¹.", "Optical vibrations at Γ, without the longitudinal shift, run from 58 to 596 cm⁻¹, and number 105. The lowest one's kinetic energy is 34% Y, 29% Ba, 26% O and 11% Zn, and the highest one's 99% O. With the field that a long polar wave brings, the highest frequency in any direction is 597 cm⁻¹, and that vibration's kinetic energy is 91% O."]}, "run_times": {"this_calculation": ["Our DFT code, PBEsol DFPT Γ-point phonons, permittivity and Born charges with their ground state (36 atoms, 24 k-points, further k-points of its own for the field's response): 3.6 min on 16 vCPUs (AMD EPYC)."]}}